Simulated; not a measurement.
{"material": "amorphous SiO₂/largely crystalline HfO₂ with an oxide layer of 75% Yb and 25% In", "family": "dipole layers between amorphous silica and largely crystalline hafnia", "design": {"dopant": "Yb", "codopant": "In", "share": 25}, "added_cations_1e14_per_cm2": {"In": 1.81, "Yb": 5.44}, "method": "Learned potentials made this structure. NEP89 quenched the two films, and PET-MAD relaxed them, and then, with every mass set to 25 u, melted the middle of the stack at 5000 K, held it at 3200 K for 4.5 ps, cooled it to 1400 K in 9 ps and then to 100 K, and relaxed it. r²SCAN in VASP at 420 eV (PAW, Γ point, dipole correction) then relaxed it for up to 12 steps, towards 0.12 eV/Å. Atoms tagged 0 stayed where the potentials put them, and those tagged 2 moved as one body. A threshold shift is the vacuum step of a blank, which is the same stack with a layer of HfO₂, less this stack's. The learned potential is poor for open 4f shells, so it melted Lu in place of Yb, and only the DFT relaxation tells the two apart. There Yb is trivalent, with its 4f electrons held in the core, so their levels are left out of the gap. Our DFT code has no PAW file of Eu, Gd or Yb with 4f in the core, so VASP calculated these cells. The undoped ones are our DFT code's.", "check_against_measurements": "This method missed its check: for six elements, differences between mean shifts were 0.32 V off, where 0.25 was allowed and predicting no change gives 0.44. That supports a large change's direction, and not its size. The other quantities are unchecked. No measured shift was compared for In. No measured shift was compared for Yb.", "limits": "There is no silicon channel, gate metal or fixed charge, and the layer was put at the interface by hand. The potentials have no explicit long-range electrostatics. PET-MAD's energies favour large dipoles more than r²SCAN's do, so it probably exaggerates differences between layers. The slab's free faces can set its gap. The melt's height is fixed by an assumed volume for each oxide, which the added thickness mostly repeats.", "note": "This is one small glass. Its step scatters from glass to glass by 0.6 to 1.2 V, depending on the layer, so only the mean of many is a prediction. A state's shares are of its weight inside VASP's PAW spheres, and another division would give other shares.", "zero_of_the_shifts": "The blank only adds HfO₂ to HfO₂, which should shift nothing, yet its vacuum step lies 0.26 ± 0.05 V from that of the stack with no layer, for an unknown cause. So the zero of these shifts is unsure by about that much, and those from the blank were mostly more negative than the measured ones. This layer's mean shift is negative from the blank and positive from the stack with no layer, so the calculation doesn't show which way it moves a threshold.", "threshold_shift_of_all_cells_V": {"mean": -0.165, "standard_error": 0.072, "cells": 125, "mean_from_the_stack_with_no_layer": 0.103}, "r2SCAN": {"vacuum_step_hafnia_less_silica_eV": -2.284, "slab_gap_eV": 3.446, "highest_filled_state_shares": {"O": 0.97, "Si": 0.0, "Hf": 0.01, "In": 0.0, "Yb": 0.02}, "lowest_empty_state_shares": {"O": 0.18, "Si": 0.0, "Hf": 0.69, "In": 0.01, "Yb": 0.13}, "threshold_shift_V": 0.427, "largest_force_left_eV_per_angstrom": 0.296, "dopants": {"In": {"effective_coordination_number": 4.0, "oxygen_bond_angstrom": 2.084, "share_of_its_oxygens_on_Si": 0.75, "share_of_its_oxygens_on_Hf": 0.12}, "Yb": {"effective_coordination_number": 5.08, "oxygen_bond_angstrom": 2.194, "share_of_its_oxygens_on_Si": 0.33, "share_of_its_oxygens_on_Hf": 0.74}}, "Si_O_Si_bridges": 40, "oxygens_on_one_Si": 16, "O_O_bonds": 0}, "structure_from_the_learned_potentials": {"cell_angstrom": [10.5, 10.5, 29.0], "elements": "O O Si O Si O O O O O Si Si O O O O O O O Si O O Si O O O O O Si O O O O Si O Si O Si O O Si O O O Si O O O Si O Si Si Si Si Si O O O O O O O O O Si Si Si Si O Si O Si Hf O O O Hf Hf O O O O O O Hf Hf O O O O O O O O O O O O O O O Hf Hf O O Hf Hf O O Hf Hf O O O Hf O O Hf Hf Hf O Hf O O O O O Hf O O Hf Hf O Hf O O O O Hf Hf O O Hf Hf O O O In O O Yb O O O O Yb O O O Yb Yb In Yb Yb", "tags": "00010011011110000011101100110101000001010110010010111111110011111000000011221221212122212111122122222211211112222122112211212112221121111212111211111111111111111111", "positions_angstrom": [[3.497, 2.172, 6.273], [4.709, 10.22, 8.6], [0.591, 2.062, 8.635], [7.588, 2.63, 9.387], [2.102, 1.363, 6.283], [1.678, 7.81, 5.175], [8.677, 0.43, 10.521], [7.096, 4.526, 13.135], [9.574, 1.588, 8.291], [0.391, 0.249, 12.031], [6.903, 4.038, 9.755], [9.609, 7.621, 13.312], [5.556, 3.726, 10.574], [1.025, 2.388, 5.618], [9.637, 4.157, 6.366], [4.038, 8.484, 5.827], [7.383, 0.137, 8.242], [5.687, 0.768, 6.433], [5.085, 6.83, 10.459], [4.673, 2.423, 10.16], [10.266, 6.101, 10.226], [10.448, 8.305, 8.908], [4.837, 10.142, 10.276], [7.867, 4.906, 10.73], [1.365, 6.654, 7.556], [8.922, 6.267, 7.987], [7.901, 7.57, 9.849], [2.355, 7.665, 9.836], [2.509, 8.99, 5.933], [8.4, 0.275, 13.194], [2.26, 10.498, 5.408], [3.473, 9.747, 11.008], [4.19, 7.248, 8.204], [8.236, 1.189, 9.11], [9.948, 6.637, 5.64], [6.011, 10.142, 7.574], [7.526, 5.428, 5.946], [3.706, 6.66, 9.608], [5.747, 3.474, 6.348], [6.91, 6.977, 12.143], [4.978, 2.168, 6.888], [9.267, 8.709, 12.128], [7.174, 4.204, 15.747], [4.911, 2.234, 8.531], [9.001, 5.64, 6.495], [4.254, 1.805, 16.531], [5.216, 6.1, 6.308], [1.629, 1.094, 7.832], [7.781, 5.613, 12.189], [0.963, 3.523, 7.995], [6.517, 3.667, 14.331], [9.378, 7.064, 9.309], [6.503, 7.636, 10.712], [3.413, 7.344, 16.142], [9.296, 10.345, 11.905], [3.245, 2.475, 10.838], [3.109, 5.195, 9.682], [3.147, 7.483, 17.804], [6.573, 4.87, 8.401], [2.074, 9.091, 7.486], [6.08, 9.174, 10.703], [5.409, 1.086, 10.737], [6.828, 2.089, 14.154], [2.378, 6.492, 15.302], [8.151, 1.212, 14.474], [6.244, 4.941, 6.794], [4.938, 7.596, 6.836], [1.471, 7.997, 8.481], [6.199, 8.6, 7.108], [1.042, 6.544, 5.957], [1.518, 5.007, 5.673], [0.704, 3.779, 6.393], [9.652, 6.464, 19.267], [9.524, 10.113, 17.929], [6.396, 6.522, 22.009], [9.896, 3.999, 21.82], [4.782, 1.038, 18.455], [8.146, 5.407, 22.302], [8.142, 9.286, 23.755], [6.518, 7.856, 17.926], [6.396, 3.998, 21.818], [8.226, 5.154, 20.187], [2.896, 6.522, 22.011], [9.895, 2.241, 17.721], [4.645, 5.408, 22.302], [1.144, 0.16, 22.287], [8.149, 6.847, 23.822], [8.211, 2.617, 19.695], [9.895, 1.279, 22.002], [4.95, 3.825, 14.688], [4.525, 2.664, 19.658], [1.31, 0.936, 16.131], [9.438, 2.195, 14.522], [4.643, 9.287, 23.759], [4.646, 6.846, 23.825], [3.574, 4.504, 17.793], [6.393, 9.25, 21.806], [4.644, 4.033, 23.771], [9.896, 6.525, 22.0], [4.643, 1.591, 23.816], [9.896, 9.253, 21.804], [6.396, 7.997, 23.392], [0.403, 2.787, 15.587], [9.71, 4.792, 18.069], [2.896, 9.248, 21.805], [6.462, 8.993, 19.682], [10.063, 3.544, 19.559], [4.782, 7.871, 19.862], [6.281, 4.97, 18.081], [1.144, 5.407, 22.3], [9.896, 7.995, 23.387], [1.146, 4.034, 23.772], [1.145, 1.591, 23.818], [4.816, 6.475, 16.262], [2.896, 7.996, 23.392], [2.894, 1.274, 22.0], [4.671, 5.215, 20.145], [4.992, 6.553, 18.323], [9.895, 2.741, 23.4], [6.395, 2.74, 23.398], [6.378, 2.458, 17.929], [9.817, 9.336, 19.782], [8.144, 4.033, 23.774], [1.445, 2.672, 19.322], [2.894, 3.998, 21.816], [8.096, 0.054, 20.094], [1.354, 4.354, 12.226], [4.644, 0.158, 22.286], [1.14, 6.846, 23.822], [6.395, 1.274, 22.004], [3.092, 0.38, 15.504], [2.965, 4.036, 19.643], [8.145, 1.591, 23.82], [5.115, 3.805, 16.662], [1.066, 10.394, 20.123], [2.685, 0.328, 13.59], [0.631, 7.842, 19.486], [1.144, 9.286, 23.758], [8.104, 1.218, 18.173], [8.145, 0.161, 22.286], [3.05, 10.491, 18.067], [0.976, 5.12, 20.096], [6.498, 3.821, 19.684], [2.895, 2.74, 23.396], [1.841, 2.911, 14.357], [0.691, 2.501, 10.197], [9.181, 7.216, 17.474], [1.382, 5.491, 13.88], [9.184, 6.08, 12.87], [10.496, 4.756, 15.333], [1.948, 9.31, 12.314], [0.761, 7.593, 13.299], [6.472, 10.381, 18.101], [8.335, 7.933, 19.923], [7.993, 0.451, 15.915], [8.82, 5.562, 16.188], [4.778, 10.398, 20.137], [8.881, 7.778, 14.8], [3.508, 8.925, 15.635], [2.842, 8.84, 19.575], [1.077, 0.885, 18.218], [1.202, 4.653, 10.175], [8.088, 8.811, 16.59], [1.775, 2.19, 12.255]]}, "structure_after_r2SCAN": {"cell_angstrom": [10.5, 10.5, 29.0], "elements": "O O Si O Si O O O O O Si Si O O O O O O O Si O O Si O O O O O Si O O O O Si O Si O Si O O Si O O O Si O O O Si O Si Si Si Si Si O O O O O O O O O Si Si Si Si O Si O Si Hf O O O Hf Hf O O O O O O Hf Hf O O O O O O O O O O O O O O O Hf Hf O O Hf Hf O O Hf Hf O O O Hf O O Hf Hf Hf O Hf O O O O O Hf O O Hf Hf O Hf O O O O Hf Hf O O Hf Hf O O O In O O Yb O O O O Yb O O O Yb Yb In Yb Yb", "tags": "00010011011110000011101100110101000001010110010010111111110011111000000011221221212122212111122122222211211112222122112211212112221121111212111211111111111111111111", "positions_angstrom": [[3.497, 2.172, 6.273], [4.709, 10.22, 8.6], [0.591, 2.062, 8.635], [7.584, 2.616, 9.399], [2.102, 1.363, 6.283], [1.678, 7.81, 5.175], [8.677, 0.402, 10.49], [7.187, 4.451, 12.941], [9.574, 1.588, 8.291], [0.449, 0.175, 11.881], [6.914, 4.035, 9.733], [9.709, 7.554, 13.158], [5.577, 3.736, 10.576], [1.025, 2.388, 5.618], [9.637, 4.157, 6.366], [4.038, 8.484, 5.827], [7.383, 0.137, 8.242], [5.687, 0.768, 6.433], [5.099, 6.873, 10.466], [4.689, 2.439, 10.146], [10.299, 6.105, 10.214], [10.448, 8.305, 8.908], [4.893, 10.153, 10.261], [7.928, 4.936, 10.613], [1.365, 6.654, 7.556], [8.922, 6.267, 7.987], [7.914, 7.578, 9.823], [2.354, 7.669, 9.844], [2.509, 8.99, 5.933], [8.531, 0.141, 13.136], [2.26, 10.498, 5.408], [3.538, 9.707, 10.95], [4.19, 7.248, 8.204], [8.236, 1.189, 9.11], [9.948, 6.637, 5.64], [6.011, 10.142, 7.574], [7.526, 5.428, 5.946], [3.723, 6.679, 9.613], [5.747, 3.474, 6.348], [6.973, 6.962, 12.114], [4.978, 2.168, 6.888], [9.345, 8.622, 11.974], [7.401, 4.14, 15.549], [4.911, 2.234, 8.531], [9.001, 5.64, 6.495], [4.468, 1.822, 16.343], [5.216, 6.1, 6.308], [1.629, 1.094, 7.832], [7.854, 5.601, 12.079], [0.963, 3.523, 7.995], [6.676, 3.62, 14.165], [9.39, 7.06, 9.301], [6.533, 7.654, 10.702], [3.646, 7.53, 15.878], [9.368, 10.26, 11.793], [3.238, 2.495, 10.769], [3.141, 5.209, 9.684], [3.374, 7.568, 17.539], [6.573, 4.87, 8.401], [2.074, 9.091, 7.486], [6.14, 9.202, 10.716], [5.421, 1.106, 10.744], [6.998, 2.046, 13.98], [2.634, 6.642, 15.038], [8.355, 1.224, 14.293], [6.244, 4.941, 6.794], [4.938, 7.596, 6.836], [1.471, 7.997, 8.481], [6.199, 8.6, 7.108], [1.042, 6.544, 5.957], [1.518, 5.007, 5.673], [0.704, 3.779, 6.393], [9.92, 6.497, 19.004], [9.792, 10.15, 17.7], [6.665, 6.522, 21.731], [10.165, 3.999, 21.542], [5.032, 1.012, 18.222], [8.414, 5.407, 22.024], [8.41, 9.286, 23.477], [6.844, 7.853, 17.694], [6.664, 3.998, 21.54], [8.473, 5.179, 19.926], [3.164, 6.522, 21.733], [10.147, 2.279, 17.472], [4.914, 5.408, 22.023], [1.413, 0.16, 22.009], [8.417, 6.847, 23.544], [8.494, 2.655, 19.435], [10.163, 1.279, 21.723], [5.126, 3.815, 14.562], [4.724, 2.691, 19.317], [1.437, 0.892, 15.93], [9.661, 2.188, 14.195], [4.912, 9.287, 23.481], [4.914, 6.846, 23.547], [3.875, 4.646, 17.53], [6.661, 9.25, 21.528], [4.912, 4.033, 23.493], [10.164, 6.525, 21.722], [4.912, 1.591, 23.538], [10.164, 9.253, 21.526], [6.665, 7.997, 23.114], [0.534, 2.754, 15.411], [9.921, 4.828, 17.827], [3.164, 9.248, 21.527], [6.725, 8.984, 19.426], [10.328, 3.583, 19.284], [5.044, 7.882, 19.545], [6.533, 5.002, 17.813], [1.413, 5.407, 22.022], [10.164, 7.995, 23.109], [1.415, 4.034, 23.494], [1.413, 1.591, 23.54], [5.103, 6.78, 15.959], [3.164, 7.996, 23.114], [3.163, 1.274, 21.722], [4.95, 5.22, 19.896], [5.25, 6.61, 17.97], [10.164, 2.741, 23.122], [6.663, 2.74, 23.12], [6.641, 2.451, 17.739], [10.081, 9.348, 19.532], [8.412, 4.033, 23.496], [1.721, 2.748, 19.012], [3.162, 3.998, 21.538], [8.367, 0.062, 19.844], [1.398, 4.292, 12.193], [4.912, 0.158, 22.008], [1.409, 6.846, 23.544], [6.663, 1.274, 21.726], [3.214, 0.539, 15.202], [3.248, 4.091, 19.363], [8.413, 1.591, 23.542], [5.354, 3.723, 16.51], [1.311, 10.415, 19.878], [2.706, 0.355, 13.345], [0.896, 7.87, 19.222], [1.412, 9.286, 23.48], [8.356, 1.234, 17.949], [8.413, 0.161, 22.008], [3.286, 10.523, 17.889], [1.227, 5.153, 19.836], [6.796, 3.882, 19.423], [3.164, 2.74, 23.118], [2.09, 2.824, 14.32], [0.673, 2.487, 10.197], [9.457, 7.258, 17.231], [1.596, 5.499, 13.775], [9.248, 6.012, 12.803], [10.699, 4.728, 15.187], [1.996, 9.227, 12.172], [0.846, 7.526, 13.155], [6.741, 10.375, 17.855], [8.61, 7.951, 19.681], [8.263, 0.565, 15.783], [8.998, 5.606, 15.95], [5.073, 10.413, 19.895], [9.011, 7.746, 14.647], [3.661, 9.109, 15.375], [3.08, 8.833, 19.304], [1.337, 0.914, 18.006], [1.233, 4.647, 10.145], [8.344, 8.857, 16.391], [1.785, 2.13, 12.161]]}, "run_times": ["melt and quench of 2 cells with the learned potential PET-MAD, 64 runs (164 atoms): 4,088 to 6,541 s each on 4 vCPUs (AMD EPYC).", "r²SCAN relaxation in VASP, 127 runs (164 atoms): 902 to 9,894 s each on 16 vCPUs (AMD EPYC, Intel Xeon).", "HSE06 single point in VASP, 4 runs (164 atoms): 1,234 to 2,274 s each on 16 vCPUs (AMD EPYC).", "r²SCAN relaxation in VASP, with no result as it passed its time limit: 24,004 s on 16 vCPUs (AMD EPYC)."]}